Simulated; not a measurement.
{"formula": "La2Mg2Zn15", "space_group": "R-3m", "property": "electric field gradients and quadrupole couplings", "method": {"name": "r²SCAN", "program": "dft", "known_error": "In our tests on 74 crystals, 83 quadrupole couplings of various elements lay typically 10% from the measured ones, and within 25% four times in five, though small ones can be far off."}, "caution": "Some of these results are doubtful; see the notes after them.", "structure": {"cell": {"a": 9.121, "c": 13.357}, "sites": [["La", "6c", 0, 0, 0.3416], ["Mg", "6c", 0, 0, 0.1031], ["Zn", "9d", 0.5, 0, 0.5], ["Zn", "18f", 0.2898, 0, 0], ["Zn", "18h", 0.1631, 0.8369, 0.4869]], "relaxed_in": "r²SCAN", "starting_structure": "a calculated one from the Alexandria database"}, "values": {"sites": null}, "ground_state": {"method": "r²SCAN", "program": "dft", "energy_above_hull_meV_per_atom": 2, "magnetic_order": "none"}, "notes_on_the_results": {"notes": ["The gradients are for atoms at rest. Vzz is the tensor's principal value of largest size, in 10²¹ V/m², and η its asymmetry. C_Q is the size of eQVzz/h, for ¹³⁹La, which has spin 7/2 and Q = +206 mb (Stone, IAEA, INDC(NDS)-0833, 2021). A site's number counts its element's sites in the structure's order. None is given as a value, since a gradient at La didn't settle.", "The gradient at La didn't settle, since its Vzz of about −0.18 changes by 0.08 on a coarser mesh of k-points.", "Vzz at other sites: Mg −0.01, Zn1 +1.43 (with η = 0.92, so of unsure sign), Zn2 −2.68, Zn3 +1.56. Vzz at Mg is unsure, since it changes much with the k-points.", "At another element's site that isn't called unsure, a coarser mesh of k-points may change the gradient by up to a quarter, or by 0.04 × 10²¹ V/m² where it is small."]}, "run_times": {"this_property": ["r²SCAN single point with electric field gradients, 2 runs (19 atoms): 12 s (7×7×7 k-mesh) and 23 s (9×9×9 k-mesh) on 16 vCPUs (AMD EPYC)."]}}